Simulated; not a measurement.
{"material": "amorphous SiO₂/largely crystalline HfO₂ with an oxide layer of 75% Ta and 25% Ba", "family": "dipole layers between amorphous silica and largely crystalline hafnia", "design": {"dopant": "Ta", "codopant": "Ba", "share": 25}, "added_cations_1e14_per_cm2": {"Ba": 1.81, "Ta": 5.44}, "method": "Learned potentials made this structure. NEP89 quenched the two films, and PET-MAD relaxed them, and then, with every mass set to 25 u, melted the middle of the stack at 5000 K, held it at 3200 K for 4.5 ps, cooled it to 1400 K in 9 ps and then to 100 K, and relaxed it. r²SCAN at 500 eV (PAW, Γ point, dipole correction) then relaxed it for up to 12 steps, towards 0.12 eV/Å. Atoms tagged 0 stayed where the potentials put them, and those tagged 2 moved as one body. The undoped stacks' and crystalline oxides' values were calculated beforehand in the DFT code, with the same PAW files. A threshold shift is the vacuum step of a blank, which is the same stack with a layer of HfO₂, less this stack's.", "check_against_measurements": "This method missed its check: for six elements, differences between mean shifts were 0.32 V off, where 0.25 was allowed and predicting no change gives 0.44. That supports a large change's direction, and not its size. The other quantities are unchecked. No measured shift was compared for Ba.", "limits": "There is no silicon channel, gate metal or fixed charge, and the layer was put at the interface by hand. The potentials have no explicit long-range electrostatics. PET-MAD's energies favour large dipoles more than r²SCAN's do, so it probably exaggerates differences between layers. The slab's free faces can set its gap. The melt's height is fixed by an assumed volume for each oxide, which the added thickness mostly repeats.", "note": "This is one small glass. Its step scatters from glass to glass by 0.6 to 1.2 V, depending on the layer, so only the mean of many is a prediction. A state's shares are as the DFT code divides it among the atoms, and another division would give other shares.", "zero_of_the_shifts": "The blank only adds HfO₂ to HfO₂, which should shift nothing, yet its vacuum step lies 0.26 ± 0.05 V from that of the stack with no layer, for an unknown cause. So the zero of these shifts is unsure by about that much, and those from the blank were mostly more negative than the measured ones.", "threshold_shift_of_all_cells_V": {"mean": -0.51, "standard_error": 0.082, "cells": 127, "mean_from_the_stack_with_no_layer": -0.246}, "r2SCAN": {"vacuum_step_hafnia_less_silica_eV": -0.683, "slab_gap_eV": 3.924, "highest_filled_state_shares": {"O": 0.95, "Si": 0.0, "Hf": 0.04, "Ta": 0.01, "Ba": 0.0}, "lowest_empty_state_shares": {"O": 0.37, "Si": 0.01, "Hf": 0.09, "Ta": 0.53, "Ba": 0.0}, "threshold_shift_V": -0.994, "largest_force_left_eV_per_angstrom": 0.606, "dopants": {"Ba": {"effective_coordination_number": 6.2, "oxygen_bond_angstrom": 2.762, "share_of_its_oxygens_on_Si": 0.0, "share_of_its_oxygens_on_Hf": 0.71}, "Ta": {"effective_coordination_number": 4.94, "oxygen_bond_angstrom": 1.941, "share_of_its_oxygens_on_Si": 0.08, "share_of_its_oxygens_on_Hf": 0.68}}, "Si_O_Si_bridges": 47, "oxygens_on_one_Si": 2, "O_O_bonds": 0}, "structure_from_the_learned_potentials": {"cell_angstrom": [10.5, 10.5, 30.0], "elements": "O O O O Si O O Si Si Si O O Si O O O O Si Si O O O O O Si Si O Si O O O O O Si Si Si O Si Si Si Si O O O O O O Si O O O O O O O O O O Si Si Si O O Si O O Si O O O Si O O O Hf O O Hf O O O Hf O O Hf O Hf Hf O O O O Hf Hf Hf O O O Hf Hf O O O O O O O Hf Hf Hf Hf O O Hf Hf O O O O Hf O O Hf Hf O Hf O Hf O O O Hf O O O O O O Hf O O O O O O O O O O O Ta Ba Ta O Ta O O O O O Ba Ta O O O O Ta Ta O", "tags": "0100101111100111011011101001101010000000011100100110101000010000011011102121121212222122211211122112222222111111122211111211211212121212222212111111111111111111111111111", "positions_angstrom": [[6.782, 2.084, 7.571], [9.32, 8.239, 10.953], [2.41, 1.189, 8.368], [6.141, 0.869, 5.331], [1.468, 6.243, 12.119], [6.708, 7.78, 6.6], [5.497, 7.187, 12.371], [10.351, 0.82, 11.612], [10.296, 5.26, 9.864], [6.279, 8.464, 11.751], [2.517, 2.947, 11.922], [4.824, 8.987, 5.452], [7.979, 6.825, 7.018], [9.019, 10.248, 16.619], [4.81, 6.01, 10.056], [0.769, 6.326, 10.646], [10.348, 5.186, 8.253], [2.371, 0.339, 9.747], [8.365, 7.357, 9.947], [9.706, 1.882, 7.974], [1.247, 0.644, 10.841], [7.475, 9.099, 12.621], [8.778, 5.791, 10.236], [5.014, 4.557, 7.768], [5.142, 0.724, 11.099], [10.426, 5.354, 6.638], [1.465, 5.712, 6.186], [0.964, 3.416, 11.878], [2.209, 9.286, 9.347], [2.702, 5.34, 8.464], [0.259, 3.802, 10.447], [10.083, 3.88, 6.081], [0.049, 2.198, 12.476], [9.359, 0.531, 8.808], [7.016, 2.098, 5.958], [4.957, 0.007, 6.059], [5.346, 5.989, 5.51], [6.513, 0.741, 8.428], [1.21, 9.049, 8.092], [5.143, 7.518, 6.119], [9.977, 2.309, 6.427], [6.877, 7.885, 10.344], [9.951, 10.118, 12.628], [0.274, 5.385, 15.41], [9.336, 6.486, 6.142], [7.905, 10.429, 8.447], [3.726, 0.687, 10.421], [2.366, 6.455, 7.337], [0.948, 1.643, 6.092], [5.291, 9.733, 11.676], [6.224, 1.074, 9.968], [7.331, 5.355, 7.207], [1.151, 7.282, 13.301], [8.602, 1.874, 5.618], [4.055, 3.551, 9.989], [1.222, 7.476, 7.882], [6.362, 3.542, 5.558], [3.753, 7.246, 6.982], [2.174, 0.802, 6.772], [4.556, 6.076, 11.676], [5.979, 4.816, 6.488], [10.334, 9.829, 8.367], [5.356, 10.391, 7.657], [4.13, 4.898, 9.085], [1.809, 9.721, 6.744], [3.02, 6.467, 11.844], [4.076, 3.259, 11.601], [3.577, 0.885, 5.952], [9.29, 0.896, 10.39], [4.714, 4.583, 12.306], [9.053, 8.759, 12.486], [8.545, 7.534, 8.337], [7.64, 5.626, 22.842], [8.29, 5.007, 17.545], [2.389, 6.745, 23.139], [2.272, 6.943, 20.99], [9.366, 4.189, 20.684], [9.391, 1.493, 23.14], [3.463, 7.266, 18.894], [7.638, 8.152, 22.65], [6.921, 4.289, 19.885], [4.139, 4.161, 24.239], [4.13, 2.904, 22.656], [5.889, 8.117, 24.602], [2.388, 1.496, 23.14], [5.653, 3.64, 17.201], [5.891, 6.743, 23.134], [4.138, 9.41, 24.237], [2.392, 5.311, 24.669], [2.426, 1.756, 20.951], [0.966, 8.33, 16.002], [0.636, 8.151, 22.653], [7.61, 8.734, 20.299], [2.326, 0.567, 19.041], [0.57, 3.033, 20.423], [5.892, 5.309, 24.662], [0.637, 2.902, 22.658], [4.075, 9.846, 18.951], [3.961, 3.078, 20.602], [5.89, 1.494, 23.139], [9.39, 2.866, 24.61], [2.386, 8.118, 24.608], [5.889, 0.058, 24.665], [2.39, 0.06, 24.666], [4.138, 0.379, 22.846], [7.638, 2.902, 22.654], [5.791, 1.987, 20.951], [7.033, 10.148, 16.633], [5.715, 0.454, 19.477], [9.402, 5.652, 19.362], [3.896, 8.454, 20.508], [7.633, 0.4, 20.167], [8.348, 2.588, 15.817], [0.639, 9.407, 24.237], [7.64, 9.406, 24.235], [9.39, 0.056, 24.667], [3.777, 3.36, 15.507], [5.7, 9.439, 20.863], [5.787, 6.945, 20.913], [10.124, 8.911, 17.479], [9.419, 7.018, 20.977], [7.64, 0.377, 22.848], [4.472, 1.862, 16.716], [7.932, 2.443, 20.524], [9.388, 8.115, 24.605], [0.65, 8.342, 20.472], [0.613, 6.944, 18.951], [7.641, 4.16, 24.235], [9.461, 9.077, 19.479], [9.388, 5.309, 24.664], [0.888, 1.906, 18.83], [0.64, 4.158, 24.242], [2.232, 4.286, 20.62], [5.888, 2.869, 24.607], [2.249, 9.589, 20.773], [0.64, 0.375, 22.847], [0.641, 5.624, 22.848], [2.388, 2.868, 24.612], [9.391, 6.743, 23.135], [4.131, 8.154, 22.652], [9.646, 1.65, 21.107], [4.138, 5.628, 22.847], [7.635, 6.951, 18.984], [9.123, 7.331, 16.489], [2.973, 5.046, 17.532], [4.308, 4.905, 19.733], [3.791, 6.395, 15.211], [0.99, 4.793, 12.728], [1.257, 9.469, 18.474], [8.68, 2.579, 18.653], [7.564, 3.177, 17.288], [3.569, 8.664, 16.5], [5.97, 5.777, 19.458], [5.284, 0.314, 15.775], [2.302, 5.705, 19.208], [5.536, 6.277, 17.619], [6.463, 5.484, 15.433], [6.712, 9.34, 18.422], [6.629, 8.273, 15.964], [2.733, 0.957, 17.01], [0.636, 3.026, 16.439], [0.083, 7.08, 14.896], [0.585, 4.562, 18.813], [9.188, 7.69, 13.693], [4.14, 1.942, 18.93], [5.026, 2.015, 12.08], [7.253, 6.629, 16.611], [4.431, 5.032, 16.166], [6.473, 1.386, 17.739]]}, "structure_after_r2SCAN": {"cell_angstrom": [10.5, 10.5, 30.0], "elements": "O O O O Si O O Si Si Si O O Si O O O O Si Si O O O O O Si Si O Si O O O O O Si Si Si O Si Si Si Si O O O O O O Si O O O O O O O O O O Si Si Si O O Si O O Si O O O Si O O O Hf O O Hf O O O Hf O O Hf O Hf Hf O O O O Hf Hf Hf O O O Hf Hf O O O O O O O Hf Hf Hf Hf O O Hf Hf O O O O Hf O O Hf Hf O Hf O Hf O O O Hf O O O O O O Hf O O O O O O O O O O O Ta Ba Ta O Ta O O O O O Ba Ta O O O O Ta Ta O", "tags": "0100101111100111011011101001101010000000011100100110101000010000011011102121121212222122211211122112222222111111122211111211211212121212222212111111111111111111111111111", "positions_angstrom": [[6.782, 2.084, 7.571], [9.383, 8.26, 11.017], [2.41, 1.189, 8.368], [6.141, 0.869, 5.331], [1.471, 6.435, 12.025], [6.708, 7.78, 6.6], [5.53, 7.195, 12.301], [10.386, 0.964, 11.603], [10.341, 5.325, 9.847], [6.338, 8.476, 11.762], [2.523, 3.176, 12.074], [4.824, 8.987, 5.452], [7.979, 6.825, 7.018], [9.978, 11.733, 16.136], [4.796, 6.045, 10.013], [0.862, 6.41, 10.518], [10.348, 5.186, 8.253], [2.37, 0.352, 9.755], [8.421, 7.41, 9.966], [9.706, 1.882, 7.974], [1.303, 0.77, 10.871], [7.554, 8.976, 12.679], [8.836, 5.849, 10.264], [5.014, 4.557, 7.768], [5.156, 0.734, 11.103], [10.426, 5.354, 6.638], [1.465, 5.712, 6.186], [0.955, 3.609, 11.943], [2.161, 9.3, 9.376], [2.702, 5.34, 8.464], [0.327, 3.898, 10.466], [10.083, 3.88, 6.081], [0.056, 2.346, 12.467], [9.359, 0.531, 8.808], [7.016, 2.098, 5.958], [4.957, 0.007, 6.059], [5.346, 5.989, 5.51], [6.513, 0.741, 8.428], [1.21, 9.049, 8.092], [5.143, 7.518, 6.119], [9.977, 2.309, 6.427], [6.937, 7.955, 10.332], [9.947, 10.276, 12.619], [1.36, 6.654, 15.472], [9.336, 6.486, 6.142], [7.905, 10.429, 8.447], [3.766, 0.568, 10.395], [2.366, 6.455, 7.337], [0.948, 1.643, 6.092], [5.416, 9.797, 11.758], [6.222, 1.105, 9.962], [7.331, 5.355, 7.207], [1.189, 7.794, 12.842], [8.602, 1.874, 5.618], [3.996, 3.556, 9.994], [1.222, 7.476, 7.882], [6.362, 3.542, 5.558], [3.753, 7.246, 6.982], [2.174, 0.802, 6.772], [4.599, 6.079, 11.637], [5.979, 4.816, 6.488], [10.334, 9.829, 8.367], [5.356, 10.391, 7.657], [4.13, 4.898, 9.085], [1.809, 9.721, 6.744], [3.057, 6.35, 11.924], [4.08, 3.318, 11.613], [3.577, 0.885, 5.952], [9.328, 0.952, 10.376], [4.885, 4.59, 12.214], [9.154, 8.844, 12.538], [8.545, 7.534, 8.337], [8.578, 7.247, 22.399], [9.002, 6.6, 17.068], [3.326, 8.366, 22.695], [3.22, 8.54, 20.532], [10.23, 5.819, 20.152], [10.328, 3.115, 22.697], [4.563, 8.807, 18.479], [8.576, 9.773, 22.207], [7.703, 5.868, 19.422], [5.076, 5.783, 23.795], [5.068, 4.526, 22.212], [6.826, 9.739, 24.158], [3.326, 3.118, 22.697], [6.503, 5.164, 16.701], [6.828, 8.365, 22.69], [5.075, 11.032, 23.793], [3.329, 6.932, 24.225], [3.38, 3.354, 20.516], [1.807, 9.684, 15.386], [1.573, 9.773, 22.209], [8.587, 10.401, 19.854], [3.281, 2.146, 18.628], [1.493, 4.667, 19.995], [6.829, 6.931, 24.219], [1.574, 4.524, 22.214], [5.039, 11.434, 18.513], [4.917, 4.669, 20.152], [6.827, 3.115, 22.695], [10.327, 4.488, 24.167], [3.324, 9.74, 24.165], [6.826, 1.679, 24.222], [3.327, 1.681, 24.223], [5.076, 2.0, 22.403], [8.576, 4.523, 22.211], [6.726, 3.565, 20.51], [7.975, 11.666, 16.202], [6.664, 2.051, 19.032], [10.347, 7.333, 18.873], [4.884, 10.026, 20.058], [8.593, 2.027, 19.699], [9.234, 4.149, 15.333], [1.576, 11.028, 23.794], [8.577, 11.028, 23.792], [10.327, 1.678, 24.224], [4.578, 4.88, 15.078], [6.677, 11.03, 20.421], [6.557, 8.489, 20.494], [11.128, 10.421, 17.011], [10.475, 8.585, 20.545], [8.577, 1.998, 22.405], [5.365, 3.396, 16.259], [8.844, 4.11, 20.067], [10.326, 9.736, 24.161], [1.606, 9.908, 20.045], [1.598, 8.578, 18.46], [8.578, 5.781, 23.792], [10.453, 10.658, 19.005], [10.325, 6.93, 24.221], [1.817, 3.479, 18.439], [1.577, 5.78, 23.798], [3.178, 5.872, 20.241], [6.825, 4.491, 24.163], [3.175, 11.177, 20.261], [1.577, 1.997, 22.404], [1.578, 7.245, 22.405], [3.325, 4.49, 24.169], [10.328, 8.364, 22.692], [5.068, 9.775, 22.209], [10.553, 3.314, 20.665], [5.075, 7.249, 22.404], [8.546, 8.53, 18.798], [10.102, 8.712, 16.311], [3.901, 6.628, 17.129], [5.196, 6.461, 19.258], [4.546, 7.944, 14.808], [0.884, 5.042, 12.75], [2.273, 11.077, 17.84], [9.57, 4.191, 18.159], [8.414, 4.711, 16.802], [4.426, 10.215, 16.096], [6.86, 7.424, 18.973], [6.206, 1.815, 15.37], [3.272, 7.256, 18.812], [6.555, 7.814, 17.05], [7.171, 6.894, 14.798], [7.677, 10.909, 17.99], [7.631, 9.797, 15.51], [3.629, 2.518, 16.559], [1.441, 4.14, 15.999], [0.861, 8.167, 14.752], [1.544, 6.186, 18.458], [9.458, 8.065, 13.965], [5.059, 3.515, 18.47], [4.946, 2.016, 12.072], [8.139, 8.024, 15.865], [5.245, 6.557, 15.698], [7.396, 2.939, 17.278]]}, "run_times": ["melt and quench of 2 cells with the learned potential PET-MAD, 64 runs (169 atoms): 2,035 to 5,130 s each on 4 vCPUs (AMD EPYC, Intel Xeon).", "r²SCAN relaxation, 128 runs (169 atoms): 124 to 1,449 s each on 16 vCPUs (AMD EPYC, Intel Xeon).", "HSE06 single point, 4 runs (169 atoms): 440 to 736 s each on 16 vCPUs (AMD EPYC, Intel Xeon)."]}